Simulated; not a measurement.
{"formula": "Bi2CrSe4Cl", "space_group": "C2/m", "property": "refractive index and optical absorption", "method": {"name": "r²SCAN+rVV10 by independent particles, moved to HSE06's gap, without excitons, local fields, phonons or spin–orbit coupling", "program": "dft", "known_error": "We have no test on magnets, and in our tests on 54 other crystals with direct gaps over 1.2 eV, it missed the refractive index measured below the gap by 3% on average."}, "notes": ["In a magnet one shift for all transitions is crude, and those within an ion's own shell, which colour many such crystals, are missing. Local fields would lower the index and the absorption most for light polarised perpendicular to its layers. In our tests on four layered semiconductors, that index less the one within the layers was 0.2 to 0.6 too high, so a large birefringence may be half the real one, and a small one many times too small or of the wrong sign. If p, d or f levels of Bi form a band edge, spin–orbit coupling mixes them, which can brighten a weak or forbidden transition, though not one that parity forbids, and can shrink the spread between polarisations.", "The onsets share the error of HSE06's gap. In our tests on 44 magnetic insulators of 3d metals, HSE06 missed the measured gap, mostly an edge of absorption, by 0.7 eV on average, and was usually too wide.", "The remaining notes are on the crystal's structure and ground state.", "Without spin–orbit coupling, the gap in r²SCAN+rVV10 of a compound of Pb, Bi or Po can be far wider than the real one, as it is in PbTe and Bi₂Te₃.", "With spin–orbit coupling a gap in r²SCAN+rVV10 is usually too narrow, so it needn't be nearer the real one than the gap without.", "r²SCAN+rVV10 can choose the wrong magnetic order, or give one to a crystal that really has none."], "caution": "Some of these results are doubtful; see the notes after them.", "structure": {"cell": {"a": 12.432, "b": 3.911, "c": 8.998, "beta": 116.66}, "sites": [["Bi", "4i", 0.2027, 0, 0.7272], ["Cr", "2a", 0, 0, 0], ["Se", "4i", 0.1526, 0, 0.3072], ["Se", "4i", 0.3859, 0, 0.0538], ["Cl", "2d", 0, 0.5, 0.5]], "relaxed_in": "r²SCAN+rVV10", "starting_structure": "a calculated one, made by putting other elements into a structure from the Materials Project or the Crystallography Open Database and relaxing it with the learned potential PET-OMat"}, "values": {"refractive_index_at_long_wavelengths": 3.31, "electronic_permittivity": 11.0, "refractive_index_at_589_nm": 4.26, "refractive_index_at_589_nm_by_polarisation": {"perpendicular to the ab plane": 3.75, "along a": 4.25, "along b": 4.74}, "birefringence_at_long_wavelengths": 0.288, "birefringence_at_589_nm": 0.995, "abbe_number": null, "onset_of_direct_absorption_at_1_per_μm_eV": 1.91, "onset_above_band_gap_eV": 0.41, "onset_of_direct_absorption_at_10_per_μm_eV": 2.14, "direct_absorption_at_589_nm_per_μm": 8.2, "efficiency_of_an_ideal_solar_cell_0.5_μm_thick_by_direct_absorption_percent": 22.1}, "ground_state": {"method": "r²SCAN+rVV10", "program": "dft", "energy_above_hull_meV_per_atom": 12, "magnetic_order": "antiferromagnetic"}, "notes_on_the_results": {"notes": ["Every transition is moved up by 0.38 eV, which makes the least direct gap 1.50 eV, as in HSE06. That is also its band gap.", "The transition across r²SCAN+rVV10's least direct gap is weak: its Kane energy 2|p|²/m is 0.23 eV, as a mean over polarisations. The first transition at that point whose mean Kane energy is 1 eV or more lies 0.91 eV higher.", "Direct absorption that is under 1 per μm, but can still matter in a thick piece, begins at the least direct gap of 1.50 eV.", "Some polarisation reaches 1 per μm at 1.67 eV, and at 1.95 eV all of them do, a spread of 0.28 eV. The first polarisation lies at 6° from c and the last at 16° from c, 22° apart.", "Up to 9 eV, the mean ε₂, smoothed by 0.1 eV, has a peak of 18 at 3.8 eV.", "Light of 589 nm lies above the direct gap, so the index there is the real part of a complex one, which we haven't tested and which can change fast with the wavelength. The mean index rises by 0.0489 from 656 to 486 nm, for an Abbe number of 66.8, which doesn't count, since the crystal absorbs at or near those wavelengths.", "Sunlight (AM1.5G) offers 28.9 mA/cm² above the band gap of 1.50 eV, of which a film 500 nm thick on a mirror, with no reflection at its front, absorbs 20.1. With only the radiative loss of a perfect absorber with that gap, a film's efficiency would be 22.1%.", "Spin–orbit coupling, which is left out, narrows the band gap by an estimated 0.24 eV, and may move the onsets by as much. The absorption at 589 nm could then be much stronger."]}, "run_times": {"this_property": ["HSE06 single point with band energies (16 atoms, 18 k-points, bands at 7 k-points, spin-polarised): 49 s on 16 vCPUs (Intel Xeon).", "PBEsol+U single point (16 atoms, 8 k-points, spin-polarised): 10 s on 4 vCPUs (Intel Xeon).", "HSE06 single point (16 atoms, 18 k-points, spin-polarised): 29 s on 16 vCPUs (Intel Xeon).", "r²SCAN+rVV10 single point with independent-particle optics (16 atoms, 120 k-points, 197 bands, k·p interpolation between the k-points, spin-polarised): 1.9 min on 16 vCPUs (Intel Xeon).", "r²SCAN+rVV10 single point with independent-particle optics (16 atoms, 120 k-points, 1 k-point for the optics, 34 empty bands, spin-polarised): 40 s on 16 vCPUs (AMD EPYC).", "Together these used 63 vCPU-minutes."]}}